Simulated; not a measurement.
{"formula": "Ba2SnTeSe5", "space_group": "Cmc2_1", "property": "plasma frequency and Fermi velocity", "method": {"name": "r²SCAN+rVV10", "program": "The DFT code and BoltzTraP2 26.3.1", "known_error": "In our tests on 28 metals, its plasma frequencies missed the measured ones by 13% in the median and were mostly too high, most of all in the magnets Fe and FeSn, at 1.7 and 2.6 times the measured."}, "notes": ["BoltzTraP2 interpolated the bands from 490 irreducible k-points. The sums over the Fermi surface are at 300 K, without spin–orbit coupling. The plasma frequency is Drude's, unscreened. All electrons are taken to have one mean free path λ, which isn't calculated. Correlations that make electrons heavier are left out."], "caution": "Some of these results are doubtful; see the notes after them.", "structure": {"cell": {"a": 4.782, "b": 18.131, "c": 12.909}, "sites": [["Ba", "4a", 0, 0.1084, 0], ["Ba", "4a", 0, 0.1337, 0.366], ["Sn", "4a", 0, 0.4404, 0.2591], ["Te", "4a", 0, 0.2158, 0.6445], ["Se", "4a", 0, 0.0329, 0.6758], ["Se", "4a", 0, 0.29, 0.0486], ["Se", "4a", 0, 0.3158, 0.3538], ["Se", "4a", 0, 0.3552, 0.6806], ["Se", "4a", 0, 0.4837, 0.9283]], "relaxed_in": "r²SCAN+rVV10", "starting_structure": "a calculated one from the Alexandria database"}, "values": {"plasma_frequency_eV": 2.78, "rms_fermi_velocity_1e5_m_per_s": 8.72, "resistivity_times_mean_free_path_1e-16_ohm_m2": 56.2, "lowest_plasma_frequency_eV": 0.26, "highest_plasma_frequency_eV": 4.79, "resistivity_times_mean_free_path_along_best_axis_1e-16_ohm_m2": 19.0, "resistivity_times_mean_free_path_along_worst_axis_1e-16_ohm_m2": null}, "ground_state": {"method": "r²SCAN+rVV10", "program": "dft", "energy_above_hull_meV_per_atom": 72, "magnetic_order": "none"}, "notes_on_the_results": {"notes": ["The plasma frequency is 4.79 eV along a, 0.49 along c and 0.26 along b, with a root mean square of 2.78. On their own k-mesh, these sums have 0.12 states per eV and atom at the Fermi level.", "The resistivity times λ is 19.0 × 10⁻¹⁶ Ω m² along a, 1500 along c and 4900 along b, with a harmonic mean of 56.2. A product of over 999 isn't given as a value, since it is only rough, and the k-mesh's noise can make it far too low.", "Its free electrons move almost only along one direction. Such a metal often opens a gap by a Peierls distortion, which needs a larger cell or less symmetry than the relaxation allows.", "The remaining notes are on the crystal's structure and ground state.", "The crystal's relaxation moved far from the starting structure."]}, "run_times": {"this_property": ["r²SCAN+rVV10 single point with band energies, 7 runs (18 atoms, 96 k-points): from 28 s (bands at 34 k-points) to 2.6 min (bands at 320 k-points) on 16 vCPUs (AMD EPYC), summing to 13 min.", "BoltzTraP2, band interpolation and Boltzmann transport, 4 runs (18 atoms, 4 bands): from 2 s (34 irreducible k-points) to 3 s (490 irreducible k-points) on 4 vCPUs (AMD EPYC), summing to 10 s.", "Together these used 3.4 vCPU-hours."]}}